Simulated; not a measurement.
{"formula": "ScAsTe", "space_group": "P4/nmm", "property": "optical response and colour of a metal", "method": {"name": "r²SCAN", "program": "dft", "known_error": "In our tests on 21 metals, its reflectance near 633 nm missed the measured one by 4 percentage points in the median, but by 19 to 28 in copper, TiN and AuAl₂, and in an earlier test by 38 in VN."}, "notes": ["The spectrum is that of independent particles, without local fields or spin–orbit coupling. The free electrons' damping isn't calculated, but taken as 0.1 eV. The transitions between bands are smeared by 0.1 eV, and their lifetimes, which would smooth peaks and dips, are left out.", "A reflectance is a flat surface's at normal incidence, and the colour is that of its mirror reflection in daylight. They and ε are means over polarisations. The film is free-standing and has that mean ε, and the sunlight is AM1.5G. The sphere is far smaller than the wavelength, and a value for a range is a mean over photon energy. The dip is the lowest clear local minimum from 390 to 750 nm, and its place is only rough.", "The lowest plasmon is taken as the first energy at which ε₁ rises through zero with an ε₂ under 2, or under 5 if that zero is sharp. The strongest peak of energy loss can lie far higher. Over 8 eV ε₁ often grazes zero, so the plasmon can be many eV wide, and another zero could have counted. Its energy hasn't been tested against measurement."], "structure": {"origin_choice": 2, "cell": {"a": 3.911, "c": 8.773}, "sites": [["Sc", "2c", 0.25, 0.25, 0.2477], ["As", "2a", 0.75, 0.25, 0], ["Te", "2c", 0.25, 0.25, 0.6313]], "relaxed_in": "r²SCAN", "starting_structure": "a calculated one from the Alexandria database"}, "values": {"unscreened_plasma_energy_of_free_electrons_eV": 5.14, "least_unscreened_plasma_energy_over_polarisations_eV": 2.41, "polarisation_of_plasmon_and_onset": "across c", "lowest_plasmon_eV": 17.78, "interband_onset_eV": null, "reflectance_percent": {"450 nm": 45, "550 nm": 48, "633 nm": 44, "650 nm": 41}, "permittivity_at_633_nm": {"ε1": 7.9, "ε2": 14}, "dip_in_reflectance": {"wavelength_nm": 690, "reflectance_percent": 38}, "interband_ε2": {"0.5 eV": 40, "0.75 eV": 21, "1 eV": 16, "1.25 eV": 17, "1.5 eV": 9.0, "2 eV": 15, "3 eV": 14, "5 eV": 8.3}, "colour_CIELAB": {"L*": 74, "a*": -3, "b*": 2, "C*": 4}, "sunlight_absorbed_by_an_opaque_piece_percent": 45, "daylight_through_a_10_nm_film_percent": 28, "width_of_hyperbolic_range_eV": 0.11, "absorption_of_a_small_sphere_in_water_um2_per_um3": {"400 to 700 nm": 15, "700 to 1350 nm": 7.4}, "mean_interband_ε2_from_800_to_2500_nm": 20}, "ground_state": {"method": "r²SCAN", "program": "dft", "energy_above_hull_meV_per_atom": 73, "magnetic_order": "none"}, "notes_on_the_results": {"notes": ["The free electrons' plasma energy is 5.14 eV (6.1 across c and 2.4 along c). The plasmon is given for light polarised across c, where the crystal conducts best. That polarisation's ε₁ first rises through zero at 1.75 eV, but with an ε₂ of 8.1 that is too damped to count as a plasmon. The lowest zero that is sharp, or has little loss, is the plasmon at 17.78 eV. By axis, the lowest plasmons are: none under 8 eV (a zero at 1.75 eV is too damped) across c and 7.30 eV (a zero at 0.46 eV is too damped) along c.", "Up to 8 eV, the mean ε₂ of the transitions between bands has local peaks of 41 at 0.5 eV and 16 at 2.2 eV. For light polarised across c, the ε₂ of the transitions between bands is already over 1 at 0.3 eV, the lowest energy that is looked at, so no onset is given. A clear window, in which it stays under 1 just above the plasmon, is looked for only where the plasmon lies under 5 eV.", "Between 0.5 and 5 eV, a small sphere of it in water absorbs with its most prominent peak at 1.67 eV, where its cross-section for each volume is 18 μm² per μm³ and ε is −3.4 + 7.5i for the polarisation that absorbs most. By 5 eV that cross-section has risen further, to 63. The sphere's plasmon needs ε₁ near −3.5 and a small ε₂.", "From 0.91 eV to 1.02 eV the crystal is hyperbolic: ε₁ is negative for one polarisation and positive for another, and in both larger in size than ε₂. The loss matters least at 0.99 eV, where ε is −26 + 22i across c and 14 + 12i along c. Its lower end is set by the positive ε₁, and just beyond it ε is 12 + 12i along c. Its upper end is set by the negative ε₁, and just beyond it ε is −23 + 23i across c.", "The remaining notes are on the crystal's structure and ground state.", "Another structure of this formula, one from Alexandria in space group Pnma, lies 20 meV per atom below the crystal."]}, "run_times": {"this_property": ["r²SCAN single point with independent-particle optics (6 atoms, 432 k-points, 49 empty bands): 4.2 min on 4 vCPUs (AMD EPYC)."]}}